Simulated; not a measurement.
{"formula": "Ba2MnAlS5", "space_group": "Cmc2_1", "property": "Bader charges", "method": {"name": "r²SCAN+rVV10, with Bader's analysis of the density", "program": "our DFT code", "known_error": "In our tests on over 100 crystals, our DFT code's and VASP's mean charges of an element differed by 0.01 e in the median, and by about 0.3 e at most, in perchlorates, where our DFT code's match a calculation with all the electrons."}, "notes": ["Sites are numbered by element in the order of the structure's list, and are given only where an element's atoms differ by 0.05 e or more.", "A Bader charge is not an oxidation state: in a salt it's usually smaller, and in an alloy it also counts how the atoms share the space.", "Our own script averages the atoms' charges, and gives any maximum of the density on a bond between two like atoms of a non-metal or metalloid to those atoms.", "The remaining notes are on the crystal's structure and ground state.", "r²SCAN+rVV10 can choose the wrong magnetic order, or give one to a crystal that really has none."], "caution": "The crystal's structure or ground state is in some doubt; see the notes after the results.", "values": {"mean_charges_e": {"Ba": 1.48, "Mn": 1.34, "Al": 2.33, "S": -1.33}, "charges_of_unlike_sites_e": {"S1": -1.44, "S2": -1.16, "S3": -1.41, "S4": -1.13, "S5": -1.49}, "mean_basin_volumes_Å3": {"Ba": 25.5, "Mn": 10.9, "Al": 5.4, "S": 30.2}}, "structure": {"cell": {"a": 3.962, "b": 17.567, "c": 12.552}, "sites": [["Ba", "4a", 0, 0.119, 0], ["Ba", "4a", 0, 0.137, 0.3768], ["Mn", "4a", 0, 0.2094, 0.6622], ["Al", "4a", 0, 0.4297, 0.2504], ["S", "4a", 0, 0.0652, 0.6504], ["S", "4a", 0, 0.291, 0.0434], ["S", "4a", 0, 0.3105, 0.3117], ["S", "4a", 0, 0.3391, 0.6835], ["S", "4a", 0, 0.5015, 0.3937]], "relaxed_in": "r²SCAN+rVV10", "starting_structure": "a calculated one from the Alexandria database"}, "ground_state": {"method": "r²SCAN+rVV10", "program": "our DFT code", "energy_above_hull_meV_per_atom": 82, "magnetic_order": "antiferromagnetic"}, "notes_on_the_results": {"notes": ["The remaining notes are on the crystal's structure and ground state.", "Calculated moments can open a gap as narrow as this crystal's in one that is really a metal, as r²SCAN's do in TaSe₂, though a real gap may also be wider."]}, "run_times": {"this_property": ["Our DFT code, r²SCAN+rVV10 single point with Bader charges (18 atoms, 120 k-points, spin-polarised): 77 s on 16 vCPUs (Intel Xeon)."]}}